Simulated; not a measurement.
{"formula": "Sm2Fe17N3", "space_group": "R-3m", "property": "magnetic moments under pressure", "method": {"name": "r²SCAN, from cells of slightly less and more volume with the shape and atoms relaxed, at 0 K", "program": "our DFT code", "known_error": "In our tests of r²SCAN on three strongly magnetic metals, the net moment's fall with pressure was within 12% of the measured one in two of them, but three times too small in YFe₂, and in 29 crystals whose d ln m/d ln V was 1 or more, another meta-GGA found no magnetic order in half, and typically differed by a factor of two in the rest; none of those tests used our PAW files with 4f in the core."}, "notes": ["The remaining notes are on the crystal's structure and ground state.", "Sm is calculated as trivalent, with its 4f electrons held in the core, so their moment and levels are left out. Its PAW file is pslibrary's, regenerated with an added f projector that was set by agreement with VASP.", "r²SCAN can give a metal moments that are too large, or that the real one lacks, and can choose the wrong order.", "r²SCAN puts the magnetic metals Cr, Fe and Co too low in energy beside many of their compounds, so this crystal's energy above the hull may be too high."], "structure": {"cell": {"a": 8.748, "c": 12.589}, "sites": [["Sm", "6c", 0, 0, 0.3419], ["Fe", "6c", 0, 0, 0.0953], ["Fe", "9d", 0.5, 0, 0.5], ["Fe", "18f", 0.2829, 0, 0], ["Fe", "18h", 0.1618, 0.8382, 0.1799], ["N", "9e", 0.5, 0, 0]], "relaxed_in": "r²SCAN", "starting_structure": "a calculated one from the Materials Project"}, "values": {"log_moment_slope_with_log_volume": 0.63, "hydrostatic_bulk_modulus_GPa": 152}, "ground_state": {"method": "r²SCAN", "program": "our DFT code", "energy_above_hull_meV_per_atom": 98, "magnetic_order_without_4f_moments": "ferromagnetic"}, "notes_on_the_results": {"notes": ["With 2% less and more volume (steps of 0.02 in ln V), and the shape and atoms relaxed, in the same magnetic order, the pressure changes by +3.14 and −2.94 GPa, which is a bulk modulus of 152 GPa. Each 1% of volume changes a by 0.37% and c by 0.26%.", "The integral of the spin density's size, which is 2.36 μB per atom, changes by −1.30% when squeezed and by +1.20% when stretched, so d ln m/d ln V is 0.63. The net moment changes by −0.504 and +0.426 μB per formula unit."]}, "run_times": {"this_property": ["Our DFT code, r²SCAN relaxation in a fixed cell, 5 runs (22 atoms, 400 k-points, spin-polarised): from 1.9 min to 5.0 min (both of those: 4 steps) on 16 vCPUs (Intel Xeon), summing to 15 min."]}}